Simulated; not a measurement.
{"formula": "RaPa2S5", "space_group": "I4/mcm", "property": "band gap", "method": {"name": "HSE06, without phonons or spin–orbit coupling", "program": "dft", "known_error": "We have no test on such magnets, and in our tests on four magnetic dioxides of actinides HSE06 missed the measured gap by 0.3 eV on average."}, "notes": ["The least direct gap is taken within one spin.", "HSE06 with spin–orbit coupling isn't set up here for magnets.", "Spin–orbit coupling, which is left out, splits a partly filled f shell, and may change this gap markedly.", "Coordinates of k are in the reciprocal axes of the conventional cell.", "The remaining notes are on the crystal's structure and ground state.", "Nearly all the compounds of Ra from which the hull is built are copies of like elements' compounds, so a missing competing phase is likelier than usual.", "Few compounds of Pa have been made, so a missing competing phase is likelier than usual.", "A partly filled 5f shell has several states in r²SCAN, and a calculation can end in one that is up to 0.1 eV per atom above the lowest, with another gap and another ranking of the magnetic orders.", "r²SCAN puts the filled 5f levels of protactinium too high and the empty ones too low, which can close a gap, and then makes its magnetic order unreliable.", "r²SCAN+rVV10 can give a metal moments that are too large, or that the real one lacks, and can choose the wrong order."], "caution": "The crystal's structure or ground state is in some doubt; see the notes after the results.", "structure": {"cell": {"a": 7.55, "c": 13.914}, "sites": [["Ra", "4a", 0, 0, 0.25], ["Pa", "8h", 0.1586, 0.6586, 0], ["S", "4c", 0, 0, 0], ["S", "16l", 0.1471, 0.6471, 0.3745]], "relaxed_in": "r²SCAN+rVV10", "starting_structure": "a guess, made by putting other elements into another crystal's structure, with its cell estimated from like compounds, by learned potentials and a fit to DFT's volumes"}, "values": {"band_gap_eV": 0.7, "gap_type": "indirect, but nearly direct", "valence_top_at": "Γ", "conduction_bottom_at": "zone-boundary point k = (0, 0, 1)", "least_direct_gap_eV": 0.71, "least_direct_gap_at": "zone-boundary point k = (0, 0, 1)", "band_gap_with_spin_orbit_eV": null, "sizes_of_the_largest_moments_within_atomic_spheres_μB": {"Pa": 0.83}}, "ground_state": {"method": "r²SCAN+rVV10", "program": "dft", "energy_above_hull_meV_per_atom": 0, "band_gap_eV": 0.0, "band_gap_with_spin_orbit_eV": 0.0, "magnetic_order": "ferromagnetic", "kind_of_order_is_decided_in_this_method": false}, "notes_on_the_results": {"notes": ["Both edges belong to the majority spin.", "The structure was relaxed as a metal's, since r²SCAN+rVV10 leaves it no gap.", "The remaining notes are on the crystal's structure and ground state.", "The ground state's moments on protactinium are the spins alone, without the orbital moments that spin–orbit coupling brings. The real moments on protactinium, and their order, may be quite different, or they may vanish.", "The magnetic order is undecided, since the lowest states are too close to rank with confidence.", "Spin–orbit coupling takes the ground state's density of states at the Fermi level from 0.21 to 0.47 per eV per atom."]}, "run_times": {"this_property": ["HSE06 single point with band energies, 3 runs (16 atoms, 3×3×3 k-mesh, spin-polarised): from 12 min (bands at 3 k-points) to 17 min (bands at 7 k-points) on 32 vCPUs (Intel Xeon), summing to 41 min.", "PBEsol+U single point, 2 runs (16 atoms, 2×2×2 k-mesh, spin-polarised): 19 to 38 s each on 4 vCPUs (Intel Xeon).", "PBEsol+U search for the lowest filling of the orbitals (16 atoms, 2×2×2 k-mesh, spin-polarised, light settings): 98 s on 4 vCPUs (Intel Xeon).", "Together these used 22 vCPU-hours."]}}